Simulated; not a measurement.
{"formula": "CaMg2WN4", "space_group": "Pmn2_1", "property": "Seebeck coefficient against doping and temperature", "of": {"carriers": "electrons"}, "method": {"name": "Boltzmann equation at a constant relaxation time, on HSE06's bands with spin–orbit coupling, as our own script fitted them to its levels and r²SCAN's", "program": "The DFT code and BoltzTraP2 26.3.1", "known_error": "In our only tests with gaps over 1 eV in r²SCAN, on three oxides and TiCoSb, whose gaps reach 2.2 eV, it fell short of all 14 measured coefficients, typically by a third."}, "notes": ["BoltzTraP2 interpolated the bands from 241 k-points that symmetry leaves distinct, and misses further points near the edges by about 2 meV.", "Each mass is that of one parabolic band with as many electrons and the same conductivity or Seebeck coefficient.", "The values without an axis are for grains of all orientations side by side.", "While one sign of carrier conducts, the coefficient depends on how the relaxation time changes with energy, and not on its length. The second set of values has scattering in proportion to the density of states, which in doped crystals missed measurements by more, nearly always falling short, and sometimes had the wrong sign.", "Doping only moves the Fermi level in the static crystal's bands, which is crude at 10²¹ per cm³. Phonon drag and polarons are left out, and whether the crystal can be so doped or so heated isn't calculated.", "The remaining notes are on the crystal's structure and ground state.", "The gap in r²SCAN is typically 20 to 30% too narrow, by our tests."], "structure": {"cell": {"a": 7.197, "b": 5.845, "c": 5.335}, "sites": [["Ca", "2a", 0, 0.1694, 0], ["Mg", "4b", 0.2469, 0.3308, 0.4832], ["W", "2a", 0, 0.8134, 0.474], ["N", "2a", 0, 0.1323, 0.5401], ["N", "2a", 0, 0.7845, 0.1272], ["N", "4b", 0.2122, 0.6686, 0.5949]], "relaxed_in": "r²SCAN", "starting_structure": "a calculated one from the Alexandria database"}, "values": {"net_doping_per_cm3": [1e+18, 1e+19, 1e+20, 1e+21], "seebeck_coefficient_microvolt_per_K": {"300 K": [-530, -332, -141, -59], "600 K": [-614, -416, -225, -107], "900 K": [-690, -492, -300, -147]}, "seebeck_coefficient_with_scattering_by_density_of_states_microvolt_per_K": {"300 K": [-504, -308, -120, 41], "600 K": [-563, -365, -166, 16], "900 K": [-609, -411, -214, -29]}, "seebeck_coefficient_by_axis_microvolt_per_K": {"a": {"300 K": [-526, -328, -136, -45], "600 K": [-602, -404, -210, -96], "900 K": [-676, -478, -286, -141]}, "b": {"300 K": [-552, -354, -156, -36], "600 K": [-620, -422, -225, -84], "900 K": [-682, -484, -290, -130]}, "c": {"300 K": [-522, -325, -137, -80], "600 K": [-625, -428, -241, -128], "900 K": [-709, -512, -320, -162]}}, "conductivity_over_relaxation_time_1e18_per_ohm_m_s": {"300 K": [0.026, 0.26, 2.8, 21], "600 K": [0.026, 0.26, 2.6, 18], "900 K": [0.02, 0.2, 2.0, 15]}, "conductivity_over_relaxation_time_by_axis_1e18_per_ohm_m_s": {"a": {"300 K": [0.035, 0.35, 3.7, 20], "600 K": [0.032, 0.32, 3.1, 19], "900 K": [0.024, 0.24, 2.3, 16]}, "b": {"300 K": [0.016, 0.16, 1.9, 14], "600 K": [0.018, 0.18, 1.8, 12], "900 K": [0.014, 0.14, 1.4, 9.7]}, "c": {"300 K": [0.027, 0.27, 2.8, 28], "600 K": [0.027, 0.27, 2.7, 24], "900 K": [0.023, 0.23, 2.3, 19]}}, "fermi_level_above_the_conduction_band_bottom_eV": {"300 K": [-0.1, -0.04, 0.05, 0.25], "600 K": [-0.24, -0.12, 0.01, 0.21], "900 K": [-0.43, -0.25, -0.06, 0.16]}, "conductivity_mass_in_electron_masses": {"300 K": [1.1, 1.1, 1.0, 1.4], "600 K": [1.1, 1.1, 1.1, 1.6], "900 K": [1.4, 1.4, 1.4, 1.9]}, "seebeck_mass_in_electron_masses": {"300 K": [1.3, 1.3, 1.2, 2.0], "600 K": [1.3, 1.3, 1.3, 2.0], "900 K": [1.5, 1.5, 1.6, 2.0]}, "highest_power_factor_over_relaxation_time_1e10_W_per_m_K2_s": {"300 K": 7.2, "600 K": 21, "900 K": 32}, "doping_at_that_power_factor_per_cm3": {"300 K": 1e+21, "600 K": 1e+21, "900 K": 1e+21}, "seebeck_coefficient_at_that_power_factor_microvolt_per_K": {"300 K": -59, "600 K": -107, "900 K": -147}, "with_a_coefficient_of_at_least_100_microvolt_per_K": {"highest_power_factor_over_relaxation_time_1e10_W_per_m_K2_s": {"300 K": 5.6}, "doping_at_that_power_factor_per_cm3": {"300 K": 9e+19}, "seebeck_coefficient_at_that_power_factor_microvolt_per_K": {"300 K": -150}}, "gap_of_these_bands_eV": 4.39}, "ground_state": {"method": "r²SCAN", "program": "dft", "energy_above_hull_meV_per_atom": 1, "magnetic_order": "none"}, "notes_on_the_results": {"notes": ["The bands are r²SCAN's, corrected by a fit to HSE06's own levels at 50 k-points. Near the edges the fit misses a point that is left out of it by about 6 meV, on average.", "The bands have a gap of 4.39 eV, against a gap of 3.76 eV in r²SCAN with spin–orbit coupling.", "Within 0.3 eV of their bottom, the conduction bands have minima at Γ (one valley), at a point near k = (0.2, 0, 0) (2 valleys, in one spin–orbit branch, 0.21 eV higher), at a point near k = (0.18, 0.47, 0) (2 valleys, in one spin–orbit branch, 0.21 eV higher), at Γ (one valley, in one spin–orbit branch, 0.24 eV higher) and further off at other points. Here k is in the reciprocal axes of the conventional cell. Valleys with a barrier of under 15 meV between them count as one. Where the coupling parts the spins, a valley that is named for a point may lie beside it.", "The highest power factor is sought among the dopings of 10¹⁷ to 10²¹ per cm³ that give the coefficient the carriers' own sign, and leave the Fermi level within 0.5 eV of the gap. At 300, 600 and 900 K it is still rising at one of those limits. At 300 K its coefficient is under 100 μV/K in size, so the carriers' own conduction of heat would leave a poor thermoelectric."]}, "run_times": {"this_property": ["r²SCAN+SOC single point with band energies, 7 runs (16 atoms, 48 k-points): from 15 s (bands at 8 k-points) to 62 s (bands at 106 k-points) on 16 vCPUs (AMD EPYC), summing to 3.5 min.", "Gaussian-process model of a hybrid's correction to the bands, 4 runs: 2 to 5 s each on 4 vCPUs (AMD EPYC), summing to 14 s.", "HSE06+SOC single point with band energies, 4 runs (16 atoms, 3×3×3 k-mesh, light settings): from 1.9 min (bands at 9 k-points) to 3.0 min (bands at 12 k-points) on 16 vCPUs (AMD EPYC), summing to 10 min.", "BoltzTraP2, band interpolation and Boltzmann transport (16 atoms, 32 bands, 241 irreducible k-points): 13 s on 4 vCPUs (AMD EPYC).", "BoltzTraP2, band interpolation and search for valleys (16 atoms, 32 bands, 241 irreducible k-points): 4 s on 4 vCPUs (AMD EPYC).", "Together these used 3.7 vCPU-hours."]}}